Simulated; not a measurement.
{"formula": "AgTeO4", "space_group": "Cccm", "property": "Bader charges", "method": {"name": "r²SCAN, with Bader's analysis of the density", "program": "our DFT code", "known_error": "In our tests on over 100 crystals, our DFT code's and VASP's mean charges of an element differed by 0.01 e in the median, and by about 0.3 e at most, in perchlorates, where our DFT code's match a calculation with all the electrons."}, "notes": ["Sites are numbered by element in the order of the structure's list, and are given only where an element's atoms differ by 0.05 e or more.", "A Bader charge is not an oxidation state: in a salt it's usually smaller, and in an alloy it also counts how the atoms share the space.", "Our own script averages the atoms' charges, and gives any maximum of the density on a bond between two like atoms of a non-metal or metalloid to those atoms.", "The values leave out spin–orbit coupling.", "The remaining notes are on the crystal's structure and ground state.", "r²SCAN can choose the wrong magnetic order, or give one to a crystal that really has none."], "caution": "The crystal's structure or ground state is in some doubt; see the notes after the results.", "values": {"mean_charges_e": {"Ag": 1.09, "Te": 3.33, "O": -1.11}, "charges_of_unlike_sites_e": {"O1": -1.05, "O2": -1.16}, "mean_basin_volumes_Å3": {"Ag": 18.2, "Te": 9.0, "O": 15.0}}, "structure": {"cell": {"a": 5.388, "b": 10.87, "c": 5.956}, "sites": [["Ag", "4e", 0.25, 0.25, 0], ["Te", "4a", 0, 0, 0.25], ["O", "8h", 0, 0.1756, 0.25], ["O", "8l", 0.2402, 0.0056, 0]], "relaxed_in": "r²SCAN", "starting_structure": "a calculated one from the Alexandria database"}, "ground_state": {"method": "r²SCAN", "program": "our DFT code", "energy_above_hull_meV_per_atom": 80, "magnetic_order": "antiferromagnetic"}, "notes_on_the_results": {"notes": ["The remaining notes are on the crystal's structure and ground state.", "The crystal's relaxation began in space group P2/m with 12 atoms in the primitive cell, and ended within 0.03 Å of the higher symmetry of space group Cccm.", "The crystal lies 80 meV per atom above another structure of this formula, one built by analogy with a form of AgNpO₄, in space group P2_1/c.", "Without a U, the gap in r²SCAN of a compound with moments on an open d shell can be several times too narrow."]}, "run_times": {"this_property": ["Our DFT code, r²SCAN single point with Bader charges (12 atoms, 240 k-points, spin-polarised): 32 s on 16 vCPUs (AMD EPYC)."]}}